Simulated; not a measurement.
{"formula": "TlBr", "space_group": "Pm-3m", "property": "the optical frequencies, with the atoms that move in each", "method": {"name": "lattice dynamics at Γ, starting from the crystal as relaxed in MS2", "program": "VASP 6.6.1", "run_in": "MS2", "as_run": ["VASP calculated the vibrations at Γ from displacements in MS2, for the relaxed crystal."], "in_general": "The harmonic frequencies at the zone centre of the primitive cell are calculated in the ground state's own method and magnetic order, for a metal or an insulator. They leave out the longitudinal shift, anharmonicity and the rest of the zone, so they can't show that a crystal is stable. Against 15 or more crystals' measurements, r²SCAN's and HSE06's highest frequency was typically 2 or 3% off, more if soft. Our DFT code gives the force constants, or VASP the forces on displaced atoms, from which our own scripts take them. The scripts impose the crystal's symmetry and the acoustic sum rule, and find the modes."}, "notes": ["VASP calculated the vibrations at Γ from displacements in MS2, for the relaxed crystal."], "values": {"lowest_optical_vibration_at_Γ_in_cm⁻¹": 38, "highest_vibration_at_Γ_without_the_longitudinal_shift_in_cm⁻¹": 38}, "structure": {"cell": {"a": 3.962}, "sites": [["Tl", "1a", 0, 0, 0], ["Br", "1b", 0.5, 0.5, 0.5]], "relaxed_in": "MS2", "starting_structure": "a measured one from the Crystallography Open Database"}, "notes_on_the_results": {"notes": ["Optical vibrations at Γ in cm⁻¹: 38 (×3). Its kinetic energy is 72% Br and 28% Tl. In a polar crystal these are the transverse frequencies.", "Each element's frequency in cm⁻¹, if one of its atoms moved in every primitive cell, all in step, with the other atoms held, as a root mean square over sites and directions: Tl 20 and Br 32. That leaves out the forces between an atom and its own copies, the nearest 4.0 Å away, so an atom that moved alone could be far faster. The root mean square of all the frequencies at Γ, with the three acoustic ones as zero, is 27 cm⁻¹."]}, "run_times": {"this_calculation": ["VASP, MS2 forces in one displaced cell for Γ phonons, 2 runs (2 atoms, 256 k-points): 22 to 29 s each on 16 vCPUs (AMD EPYC)."]}}